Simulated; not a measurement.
{"material": "amorphous SiO₂/largely crystalline HfO₂ with an oxide layer of 75% Tc and 25% Be", "family": "dipole layers between amorphous silica and largely crystalline hafnia", "design": {"dopant": "Be", "codopant": "Tc", "share": 75}, "added_cations_1e14_per_cm2": {"Be": 1.81, "Tc": 5.44}, "method": "Learned potentials made this structure. NEP89 quenched the two films, and PET-MAD relaxed them, and then, with every mass set to 25 u, melted the middle of the stack at 5000 K, held it at 3200 K for 4.5 ps, cooled it to 1400 K in 9 ps and then to 100 K, and relaxed it. r²SCAN at 500 eV (PAW, Γ point, dipole correction) then relaxed it for up to 12 steps, towards 0.12 eV/Å. Atoms tagged 0 stayed where the potentials put them, and those tagged 2 moved as one body. The undoped stacks' and crystalline oxides' values were calculated beforehand in the DFT code, with the same PAW files. A threshold shift is the vacuum step of a blank, which is the same stack with a layer of HfO₂, less this stack's. In trials with Tc alone, no chain of bonds joined the silica to the hafnia in 8 of 11 cells. The shift of such a cell is that of two separate faces with the oxide between them, and not of a bonded gate stack.", "check_against_measurements": "This method missed its check: for six elements, differences between mean shifts were 0.32 V off, where 0.25 was allowed and predicting no change gives 0.44. That supports a large change's direction, and not its size. The other quantities are unchecked. No measured shift was compared for Be. No measured shift was compared for Tc.", "limits": "There is no silicon channel, gate metal or fixed charge, and the layer was put at the interface by hand. The potentials have no explicit long-range electrostatics. PET-MAD's energies favour large dipoles more than r²SCAN's do, so it probably exaggerates differences between layers. The slab's free faces can set its gap. The melt's height is fixed by an assumed volume for each oxide, which the added thickness mostly repeats.", "note": "This is one small glass. Its step scatters from glass to glass by 0.6 to 1.2 V, depending on the layer, so only the mean of many is a prediction. A state's shares are as the DFT code divides it among the atoms, and another division would give other shares.", "zero_of_the_shifts": "The blank only adds HfO₂ to HfO₂, which should shift nothing, yet its vacuum step lies 0.26 ± 0.05 V from that of the stack with no layer, for an unknown cause. So the zero of these shifts is unsure by about that much, and those from the blank were mostly more negative than the measured ones.", "left_out_of_the_mean_because": "the gap was under 0.2 eV", "r2SCAN": {"vacuum_step_hafnia_less_silica_eV": 0.987, "slab_gap_eV": 0.037, "highest_filled_state_shares": {"O": 0.96, "Si": 0.0, "Hf": 0.04, "Tc": 0.0, "Be": 0.0}, "lowest_empty_state_shares": {"O": 0.49, "Si": 0.02, "Hf": 0.0, "Tc": 0.49, "Be": 0.0}, "threshold_shift_V": -1.761, "largest_force_left_eV_per_angstrom": 0.146, "dopants": {"Be": {"effective_coordination_number": 3.25, "oxygen_bond_angstrom": 1.618, "share_of_its_oxygens_on_Si": 0.0, "share_of_its_oxygens_on_Hf": 1.0}, "Tc": {"effective_coordination_number": 3.95, "oxygen_bond_angstrom": 1.735, "share_of_its_oxygens_on_Si": 0.15, "share_of_its_oxygens_on_Hf": 0.41}}, "Si_O_Si_bridges": 46, "oxygens_on_one_Si": 4, "O_O_bonds": 0}, "structure_from_the_learned_potentials": {"cell_angstrom": [10.5, 10.5, 31.0], "elements": "O O O O O O Si O O O O Si O Si O O O O O O Si Si O O O Si O O Si Si O O Si O O O Si Si O O O Si O Si O Si O O O O O Si Si Si O O Si Si O Si O Si O Si O O O Si O O O Si O O O Hf O O O Hf Hf Hf O O O Hf Hf O O O O O O O O O O O Hf O O Hf O Hf O Hf O O Hf Hf O O Hf O O Hf Hf Hf O O O O O Hf Hf Hf O O O O O O Hf O O O Hf Hf O O Hf Hf O O O O O O Tc Tc O O O O O Tc O O O Tc O O O Tc O Be Tc O O O O O O Be O", "tags": "1000110101101101010001000110101111010011010010111001100011011011001000101211222212112122121222211111122121122121211221122221211112122112111222121111111111111111111111111111111", "positions_angstrom": [[10.479, 5.141, 12.484], [0.661, 9.747, 8.083], [6.392, 0.08, 5.818], [7.056, 6.276, 7.707], [9.12, 0.968, 11.728], [6.544, 4.453, 9.546], [3.548, 4.322, 8.329], [1.109, 0.268, 12.821], [1.014, 5.761, 5.46], [2.123, 8.814, 10.168], [5.806, 7.888, 12.603], [2.032, 4.522, 5.759], [3.104, 6.759, 11.546], [6.536, 9.472, 9.851], [0.21, 8.219, 5.965], [8.686, 2.189, 9.407], [8.786, 9.761, 6.807], [3.581, 5.386, 9.514], [6.623, 9.384, 8.232], [3.448, 2.837, 8.977], [7.683, 5.137, 8.638], [4.95, 9.249, 12.205], [4.848, 4.446, 7.36], [6.923, 8.059, 5.882], [3.56, 4.6, 5.107], [10.359, 5.886, 9.381], [4.914, 4.546, 11.631], [0.083, 6.417, 7.871], [1.632, 10.089, 9.33], [8.781, 2.547, 7.832], [7.381, 8.227, 10.547], [2.375, 4.304, 11.69], [1.909, 9.436, 13.338], [3.446, 9.365, 12.757], [0.452, 0.403, 5.704], [0.471, 2.646, 11.933], [10.4, 6.648, 6.261], [6.131, 1.59, 6.385], [0.416, 4.425, 9.906], [8.521, 7.502, 12.837], [1.228, 3.154, 5.31], [0.804, 4.116, 11.461], [7.602, 1.926, 6.944], [0.953, 1.858, 6.271], [0.557, 6.869, 10.442], [5.069, 4.354, 5.753], [8.766, 5.836, 9.633], [5.07, 9.351, 10.579], [7.18, 2.913, 11.492], [2.431, 1.623, 6.88], [10.278, 2.245, 7.325], [0.252, 1.068, 11.71], [7.986, 1.647, 10.767], [3.51, 1.493, 8.072], [5.62, 2.829, 5.433], [5.017, 1.381, 7.538], [7.162, 7.325, 11.89], [6.459, 4.351, 11.163], [8.871, 6.285, 5.775], [3.545, 5.25, 11.126], [0.805, 0.622, 10.257], [7.275, 6.494, 6.116], [7.15, 5.697, 11.781], [1.768, 7.63, 11.179], [2.263, 4.556, 7.371], [8.531, 4.134, 7.7], [7.031, 0.442, 10.304], [10.399, 9.663, 6.637], [6.222, 5.468, 5.361], [3.064, 0.186, 8.882], [1.172, 8.176, 12.582], [7.186, 9.444, 6.697], [0.345, 6.263, 17.799], [4.04, 10.199, 25.881], [0.99, 0.583, 19.82], [2.527, 0.428, 21.351], [9.276, 2.552, 23.879], [7.536, 7.759, 25.835], [7.542, 10.202, 25.884], [5.787, 3.8, 25.463], [5.794, 5.529, 21.346], [7.539, 1.142, 24.358], [7.05, 5.524, 19.554], [7.518, 6.396, 22.248], [4.037, 2.506, 25.831], [5.736, 2.128, 21.612], [4.042, 6.386, 24.358], [9.289, 0.022, 24.07], [9.954, 9.983, 14.873], [4.036, 4.95, 25.889], [0.55, 6.623, 22.198], [2.282, 2.546, 23.878], [0.542, 4.946, 25.893], [9.284, 7.8, 23.878], [5.791, 0.023, 24.066], [6.122, 9.796, 18.207], [1.21, 3.428, 20.586], [4.472, 3.798, 21.504], [3.149, 3.691, 20.004], [2.059, 5.716, 20.023], [3.452, 9.146, 21.66], [5.792, 9.051, 25.456], [5.785, 2.55, 23.875], [2.097, 6.984, 18.183], [7.537, 4.951, 25.893], [8.267, 3.598, 20.021], [7.841, 9.092, 21.963], [0.532, 2.504, 25.834], [9.286, 3.801, 25.468], [5.794, 8.977, 21.806], [5.791, 5.27, 24.074], [4.113, 1.132, 22.358], [7.539, 6.39, 24.363], [3.394, 3.477, 15.118], [2.697, 5.899, 16.393], [2.293, 9.048, 25.456], [0.543, 6.384, 24.361], [9.165, 7.44, 21.648], [6.99, 3.844, 21.565], [2.298, 7.795, 23.871], [7.532, 2.508, 25.836], [4.046, 7.757, 25.829], [9.29, 5.274, 24.081], [2.38, 7.362, 21.643], [4.039, 1.137, 24.356], [8.996, 6.03, 18.462], [5.714, 7.537, 20.599], [1.47, 8.784, 17.451], [10.386, 9.177, 21.402], [0.547, 7.754, 25.828], [7.476, 1.227, 22.317], [2.29, 5.268, 24.071], [9.29, 9.053, 25.461], [7.144, 9.847, 15.326], [1.123, 1.056, 16.346], [0.54, 10.195, 25.887], [9.176, 0.311, 21.756], [0.18, 9.319, 19.291], [8.711, 4.111, 18.162], [2.287, 0.02, 24.067], [0.538, 1.136, 24.361], [2.288, 3.8, 25.464], [7.7, 1.254, 17.598], [5.792, 7.799, 23.871], [4.394, 7.215, 17.97], [4.738, 0.63, 15.532], [1.921, 9.284, 14.932], [8.521, 10.304, 19.715], [6.151, 0.509, 14.628], [9.503, 6.167, 13.646], [5.47, 4.925, 16.943], [6.932, 1.995, 14.573], [9.293, 7.731, 19.621], [9.805, 9.82, 17.453], [2.756, 3.559, 17.899], [0.538, 10.002, 16.16], [7.204, 6.853, 17.566], [5.762, 10.498, 12.88], [0.808, 3.931, 15.814], [2.403, 4.167, 16.282], [9.404, 2.078, 20.599], [4.006, 6.372, 22.218], [0.67, 1.109, 22.187], [7.058, 0.469, 18.94], [4.709, 5.148, 19.464], [0.689, 4.913, 20.495], [5.701, 6.064, 18.139], [9.637, 5.222, 20.358], [3.38, 1.744, 20.09], [6.616, 2.211, 19.635], [10.448, 6.875, 14.817], [8.431, 5.175, 14.438], [5.877, 0.124, 20.638], [0.462, 2.018, 20.652], [1.834, 8.209, 19.819]]}, "structure_after_r2SCAN": {"cell_angstrom": [10.5, 10.5, 31.0], "elements": "O O O O O O Si O O O O Si O Si O O O O O O Si Si O O O Si O O Si Si O O Si O O O Si Si O O O Si O Si O Si O O O O O Si Si Si O O Si Si O Si O Si O Si O O O Si O O O Si O O O Hf O O O Hf Hf Hf O O O Hf Hf O O O O O O O O O O O Hf O O Hf O Hf O Hf O O Hf Hf O O Hf O O Hf Hf Hf O O O O O Hf Hf Hf O O O O O O Hf O O O Hf Hf O O Hf Hf O O O O O O Tc Tc O O O O O Tc O O O Tc O O O Tc O Be Tc O O O O O O Be O", "tags": "1000110101101101010001000110101111010011010010111001100011011011001000101211222212112122121222211111122121122121211221122221211112122112111222121111111111111111111111111111111", "positions_angstrom": [[10.362, 5.135, 12.427], [0.661, 9.747, 8.083], [6.392, 0.08, 5.818], [7.056, 6.276, 7.707], [9.115, 0.962, 11.691], [6.538, 4.454, 9.532], [3.548, 4.322, 8.329], [1.127, 0.261, 12.695], [1.014, 5.761, 5.46], [2.091, 8.849, 10.181], [5.792, 7.874, 12.601], [2.032, 4.522, 5.759], [3.143, 6.795, 11.509], [6.52, 9.464, 9.857], [0.21, 8.219, 5.965], [8.672, 2.188, 9.396], [8.786, 9.761, 6.807], [3.568, 5.39, 9.504], [6.623, 9.384, 8.232], [3.448, 2.837, 8.977], [7.683, 5.137, 8.638], [4.953, 9.254, 12.232], [4.848, 4.446, 7.36], [6.923, 8.059, 5.882], [3.56, 4.6, 5.107], [10.36, 5.887, 9.383], [4.882, 4.517, 11.595], [0.083, 6.417, 7.871], [1.622, 10.114, 9.329], [8.781, 2.547, 7.832], [7.356, 8.204, 10.532], [2.324, 4.372, 11.692], [1.897, 9.466, 13.327], [3.457, 9.376, 12.79], [0.452, 0.403, 5.704], [0.454, 2.659, 11.907], [10.4, 6.648, 6.261], [6.131, 1.59, 6.385], [0.402, 4.418, 9.878], [8.51, 7.471, 12.805], [1.228, 3.154, 5.31], [0.763, 4.132, 11.45], [7.602, 1.926, 6.944], [0.953, 1.858, 6.271], [0.594, 6.854, 10.432], [5.069, 4.354, 5.753], [8.764, 5.849, 9.627], [5.062, 9.361, 10.595], [7.159, 2.9, 11.468], [2.431, 1.623, 6.88], [10.278, 2.245, 7.325], [0.243, 1.089, 11.655], [7.972, 1.639, 10.755], [3.51, 1.493, 8.072], [5.62, 2.829, 5.433], [5.017, 1.381, 7.538], [7.135, 7.306, 11.882], [6.432, 4.334, 11.15], [8.871, 6.285, 5.775], [3.527, 5.266, 11.123], [0.782, 0.694, 10.177], [7.275, 6.494, 6.116], [7.117, 5.68, 11.77], [1.782, 7.644, 11.18], [2.263, 4.556, 7.371], [8.531, 4.134, 7.7], [7.023, 0.436, 10.281], [10.399, 9.663, 6.637], [6.222, 5.468, 5.361], [3.064, 0.186, 8.882], [1.2, 8.166, 12.586], [7.186, 9.444, 6.697], [-0.062, 6.806, 17.516], [3.621, 10.748, 25.61], [0.585, 1.142, 19.563], [2.124, 0.982, 21.088], [8.858, 3.101, 23.608], [7.118, 8.308, 25.564], [7.123, 10.751, 25.612], [5.369, 4.349, 25.192], [5.384, 6.072, 21.102], [7.12, 1.69, 24.087], [6.628, 6.06, 19.299], [7.101, 6.96, 21.977], [3.619, 3.055, 25.559], [5.328, 2.686, 21.342], [3.624, 6.935, 24.086], [8.87, 0.571, 23.798], [9.704, 9.798, 14.578], [3.618, 5.498, 25.618], [0.134, 7.159, 21.921], [1.864, 3.095, 23.607], [0.124, 5.495, 25.622], [8.866, 8.349, 23.607], [5.372, 0.572, 23.795], [5.796, 10.048, 18.081], [0.81, 3.985, 20.373], [4.041, 4.344, 21.264], [2.738, 4.228, 19.757], [1.642, 6.252, 19.741], [3.038, 9.698, 21.403], [5.373, 9.6, 25.184], [5.366, 3.098, 23.604], [1.691, 7.486, 18.002], [7.119, 5.5, 25.622], [7.833, 4.106, 19.73], [7.419, 9.644, 21.662], [0.114, 3.053, 25.563], [8.868, 4.35, 25.197], [5.382, 9.495, 21.555], [5.372, 5.819, 23.802], [3.706, 1.674, 22.08], [7.12, 6.938, 24.092], [3.286, 4.123, 14.888], [2.303, 6.46, 16.106], [1.874, 9.597, 25.185], [0.124, 6.932, 24.09], [8.752, 7.997, 21.376], [6.576, 4.396, 21.298], [1.88, 8.344, 23.6], [7.113, 3.057, 25.565], [3.628, 8.306, 25.558], [8.872, 5.823, 23.81], [1.966, 7.926, 21.414], [3.62, 1.686, 24.085], [8.594, 6.568, 18.22], [5.289, 8.079, 20.331], [1.045, 9.334, 17.282], [9.965, 9.742, 21.138], [0.129, 8.303, 25.557], [7.035, 1.746, 22.042], [1.872, 5.817, 23.8], [8.871, 9.602, 25.19], [6.949, 9.865, 15.438], [0.729, 1.362, 15.561], [0.122, 10.744, 25.616], [8.757, 0.877, 21.495], [-0.246, 9.902, 19.03], [8.303, 4.662, 17.887], [1.868, 0.569, 23.796], [0.119, 1.685, 24.089], [1.87, 4.349, 25.192], [6.95, 1.699, 17.27], [5.373, 8.348, 23.6], [3.929, 7.752, 17.736], [4.804, 1.104, 15.342], [1.774, 9.449, 14.903], [8.145, 10.911, 19.413], [6.232, 0.628, 14.595], [9.465, 6.151, 13.664], [5.057, 5.499, 16.716], [7.286, 1.921, 14.376], [8.877, 8.306, 19.342], [9.468, 10.522, 17.128], [2.347, 4.109, 17.592], [0.187, 10.307, 15.851], [6.773, 7.409, 17.33], [5.808, 10.482, 12.89], [0.621, 4.408, 15.304], [2.152, 4.727, 15.962], [9.008, 2.645, 20.365], [3.588, 6.929, 21.952], [0.267, 1.665, 21.925], [6.572, 0.891, 18.706], [4.29, 5.689, 19.221], [0.269, 5.46, 20.272], [5.278, 6.633, 17.918], [9.227, 5.77, 20.085], [2.989, 2.298, 19.8], [6.242, 2.72, 19.408], [10.41, 6.989, 14.726], [8.374, 5.239, 14.513], [5.423, 0.653, 20.33], [0.059, 2.579, 20.451], [1.384, 8.747, 19.586]]}, "run_times": ["melt and quench of 2 cells with the learned potential PET-MAD, 64 runs (175 atoms): 2,237 to 7,540 s each on 4 vCPUs (AMD EPYC, Intel Xeon).", "r²SCAN relaxation, 126 runs (175 atoms): 213 to 1,659 s each on 16 vCPUs (AMD EPYC, Intel Xeon).", "HSE06 single point, 3 runs (175 atoms): 982 to 1,616 s each on 16 vCPUs (AMD EPYC, Intel Xeon)."]}